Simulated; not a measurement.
{"formula": "Eu2Pd2In", "space_group": "C2/c", "property": "magnetic moments under pressure", "method": {"name": "r²SCAN, from cells of slightly less and more volume with the shape and atoms relaxed, at 0 K", "program": "dft", "known_error": "In our tests of r²SCAN on three strongly magnetic metals, the net moment's fall with pressure was within 12% of the measured one in two of them, but three times too small in YFe₂, and in 29 crystals whose d ln m/d ln V was 1 or more, another meta-GGA found no magnetic order in half, and typically differed by a factor of two in the rest."}, "notes": ["The remaining notes are on the crystal's structure and ground state.", "r²SCAN puts Eu's filled 4f levels too high, which narrows the gap of a compound of divalent Eu or closes it, and its volume can be 5% too small.", "r²SCAN can choose the wrong magnetic order in a metal."], "caution": "The crystal's structure or ground state is in some doubt; see the notes after the results.", "values": {"log_moment_slope_with_log_volume": 0.03, "hydrostatic_bulk_modulus_GPa": 62.2}, "structure": {"cell": {"a": 10.294, "b": 5.865, "c": 8.267, "beta": 104.8}, "sites": [["Eu", "8f", 0.1475, 0.1462, 0.1475], ["Pd", "8f", 0.1352, 0.363, 0.5024], ["In", "4e", 0, 0.65, 0.25]], "relaxed_in": "r²SCAN", "starting_structure": "a calculated one from the Materials Project"}, "ground_state": {"method": "r²SCAN", "program": "dft", "energy_above_hull_meV_per_atom": 0, "magnetic_order": "ferromagnetic"}, "notes_on_the_results": {"notes": ["With 2% less and more volume (steps of 0.02 in ln V), and the shape and atoms relaxed, in the same magnetic order, the pressure changes by +1.30 and −1.18 GPa, which is a bulk modulus of 62.2 GPa. Each 1% of volume changes a by 0.36%, b by 0.38% and c by 0.24%, and the angles too.", "The integral of the spin density's size, which is 2.88 μB per atom, changes by −0.05% when squeezed and by +0.05% when stretched, so d ln m/d ln V is 0.03. The net moment changes by −0.004 and +0.003 μB per formula unit.", "The remaining notes are on the crystal's structure and ground state.", "Learned potentials relaxed some other structures of this formula and put them higher, and DFT didn't calculate them, so one may still be lower."]}, "run_times": {"this_property": ["r²SCAN relaxation in a fixed cell, 7 runs (10 atoms, 405 k-points, spin-polarised): from 44 s (2 steps) to 79 s (4 steps) on 16 vCPUs (AMD EPYC), summing to 6.9 min."]}}